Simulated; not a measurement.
{"formula": "InAl4Sb5", "space_group": "Imm2", "property": "piezoelectric response", "method": {"name": "r²SCAN+rVV10, from the Berry phases and stresses of strained cells, the Born charges and the vibrations at Γ, at 0 K, with the response to a field in r²SCAN", "program": "dft", "known_error": "In our tests of r²SCAN on three crystals like wurtzite, d₃₃ was 2 to 20% from the measured one, and a soft crystal's coefficients, or those whose electrons' and atoms' parts largely cancel, can be much further off."}, "notes": ["The coefficients are the independent ones of one domain, in Voigt's notation, with x along a and y in the plane of a and b. e is for a held strain, and d for a free crystal.", "The values leave out spin–orbit coupling.", "The remaining notes are on the crystal's structure and ground state.", "The gap in r²SCAN+rVV10 is typically 20 to 30% too narrow, by our tests.", "With spin–orbit coupling a gap in r²SCAN+rVV10 is usually too narrow, so it needn't be nearer the real one than the gap without."], "caution": "Some of these results are doubtful; see the notes after them.", "values": {"largest_longitudinal_e_C_per_m2": 0.1, "largest_longitudinal_d_pC_per_N": 1.3, "largest_shear_d_pC_per_N": 2.4, "size_of_hydrostatic_d_pC_per_N": 0.0, "largest_longitudinal_g_mV_m_per_N": 11.9, "largest_thickness_coupling_k2_percent": 0.1, "largest_shear_thickness_coupling_k2_percent": 0.2, "largest_clamped_film_e31f_C_per_m2": 0.09, "largest_harvesting_figure_GPa": 0.1, "e_C_per_m2": {"e15": 0.09, "e24": -0.07, "e31": 0.08, "e32": -0.09, "e33": 0.0}, "d_pC_per_N": {"d15": 2.4, "d24": -1.9, "d31": 1.0, "d32": -1.1, "d33": 0.1}, "elastic_constants_GPa": {"C11": 100, "C12": 23.2, "C13": 40.9, "C22": 101, "C23": 41.1, "C33": 82.1, "C44": 38.5, "C55": 38.4, "C66": 20.6}}, "structure": {"cell": {"a": 4.402, "b": 22.027, "c": 6.228}, "sites": [["In", "2a", 0, 0, 0], ["Al", "4d", 0, 0.2022, 0.0002], ["Al", "4d", 0, 0.3975, 0.9989], ["Sb", "2b", 0, 0.5, 0.2243], ["Sb", "4d", 0, 0.1053, 0.2563], ["Sb", "4d", 0, 0.3, 0.2546]], "relaxed_in": "r²SCAN+rVV10", "starting_structure": "a calculated one, made by putting other elements into a structure from the Materials Project or the Crystallography Open Database and relaxing it with the learned potential PET-OMat"}, "ground_state": {"method": "r²SCAN+rVV10", "program": "dft", "energy_above_hull_meV_per_atom": 3, "magnetic_order": "none"}, "notes_on_the_results": {"notes": ["The longitudinal e is largest in size along (x, y, z) = (0.82, 0.00, 0.58), at +0.10 C/m². Of that, +0.68 comes from the electrons with the atoms held, and −0.58 from the atoms' shifts, to which the vibration at 311 cm⁻¹ (82% Al and 18% Sb, by kinetic energy) gives −0.29.", "A plate's most nearly longitudinal thickness vibration has a coupling k² of up to 0.1%, with the plate's normal along (x, y, z) = (0.82, 0.00, 0.58). Along it, the static permittivity with the cell held is 12.3, and the stiffness against stretching is 106 GPa. A shear thickness vibration's k² is up to 0.2%, with the normal along a.", "In a film that its substrate holds in the plane, the transverse coefficient e₃₁,f, which is the charge on its faces for a stretch in the plane, is up to 0.09 C/m² in size, with the film's normal along c. The harvesting figure e₃₁,f²/ε is up to 0.1 GPa, with the normal along c, where the film's relative permittivity is 12.3.", "In size, the largest longitudinal d is 1.3 pC/N, along (x, y, z) = (0.81, 0.00, 0.58). The largest voltage coefficient g of a plate with electrodes on its faces, which is d over the free crystal's permittivity, both along its normal, is 11.9 mV m/N, along (x, y, z) = (0.81, 0.00, 0.58). The largest shear coefficient of any cut is 2.4 pC/N in size, with the field along a, and the shear in a plane that contains the field. The hydrostatic coefficient, which is the polarisation that an equal pressure on all sides gives, is 0.0 pC/N in size. For a field along the polar axis, in whichever sense gives the larger result, the least of the three principal strain coefficients is −1.0 pC/N.", "The electrons' and the atoms' parts largely cancel, so e and the figures that follow from it are rough."]}, "run_times": {"this_property": ["r²SCAN+rVV10 finite-difference Γ-point phonons with their ground state (10 atoms, 80 k-points): 6.8 min on 16 vCPUs (Intel Xeon).", "r²SCAN DFPT permittivity and Born charges with their ground state (10 atoms, 80 k-points, 1,152-point k-mesh for the field's response in a reduced basis): 11 min on 16 vCPUs (AMD EPYC).", "r²SCAN+rVV10 single point with Berry-phase polarisation, 7 runs (10 atoms, 8×8×8 k-mesh): 59 s to 2.4 min each on 16 vCPUs, summing to 11 min.", "Together these used 7.6 vCPU-hours."]}}